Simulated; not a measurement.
{"film": "Mo", "face": "Mo(110)", "precursor": "MoCp(CO)2(NO)", "co_reactants": ["O2"], "abbreviations": {"CpH": "cyclopentadiene, C5H6", "Cp": "cyclopentadienyl, C5H5"}, "about": "A calculated cycle of thermal atomic layer deposition (ALD), in growth on one face of the film itself, so it says nothing of nucleation on another material. Its values are calculated, and use a measurement only where they say so. The precursor and the process may never have been tried, and volatility wasn't calculated. * marks an adsorbed species, (g) a gas and (s) a solid. Formulas show which atoms are joined, and no multiple bonds.", "caveat": "In rev-vdW-DF2's tests of this slab with Cl, CO and an adatom, a finer k-mesh than the energies' moved an energy of adsorption by up to 0.03 eV (1.5%), a wider cell (where the site was the same) by 0.02 eV (0.8%), and more held layers by 0.02 eV (0.9%), where the percentages are of those energies' mean size. ", "series": ["Thermal ALD on Mo(110) with O2, in which the metal's precursor changes", "Thermal ALD on Mo(110) from MoCp(CO)2(NO), in which the co-reactant changes", "Thermal ALD from MoCp(CO)2(NO) and O2, in which the film or its face changes"], "conditions": "MoCp(CO)2(NO) at 10 Pa for 2 s, then O2 at 100 Pa for 10 s, each followed by 5 s in vacuum.", "method": {"slab": "The slab was cut from the crystal at rev-vdW-DF2's lattice (a = 3.149 Å), and is 6.7 Å thick, with its lowest 50% of atoms held.", "dft": "Plane-wave PAW DFT in our DFT code. Each adsorbed fragment and each step was calculated alone on a slab about 11 to 14 Å wide. Learned potentials proposed poses and paths, and rev-vdW-DF2 gave the structures and the adsorbates' harmonic vibrations. r²SCAN+rVV10, optB88-vdW and RPBE are single points on those. optB88-vdW is close kin to rev-vdW-DF2, so their agreement shows little. RPBE has no dispersion, and can leave a molecule unbound on those structures, which acts as a false barrier to its landing, so its kinetics means little for bulky precursors.", "network": "The steps were listed by rule: the loss of each ligand, the scissions of small fragments, chosen transfers of H and of ligands, and the ways to volatile products. A step outside that list may be faster. A metal complex or silane that any of our cycles doses is taken only in the pose in which it lands, even where a step makes it on the face. Some have a form that is lower by 0.2 to about 2 eV, so such a step can be far too slow. A larger ligand breaks down only by the one or two routes that a rough search with the learned potential PET-MAD found easiest, and takes H in one order. That choice matters: for one Ru precursor, adding other cycles' carbon fragments cut the growth 7 to 600 times, and the precursor's own deposition thousands of times.", "rates": "Harmonic transition-state theory, on the adsorbates' own modes less a saddle's lowest, with those under 50 cm⁻¹ raised to that, and ideal gases with their full entropy. There's no tunnelling, and equivalent paths count once. Diffusion and a molecule's landing in its adsorbed state are assumed to have no barrier. An atom joins or leaves a solid, with no barrier, as a bare adatom. On a flat face a lone one usually lies well above the solid, so the last ligand may leave more easily at a real step or island. A metal atom can also do so with one of the face's O, as at a kink, and in a further run with one halogen. Either can give etching, which may or may not be real. Where DFT's layers of a compound film's own elements, or of Al or Zn, gather into islands, atoms also pass straight between those and the solids, which can speed etching as well as growth, though a step's values are a lone adatom's. Other atoms first have to leave theirs.", "simulation": "Our own mean-field rate equations, with 15 sites a nm² and nothing fitted to measurements, ran from the clean face for up to 100 cycles. Residues can go on building up for thousands, so even a growth that isn't marked as still changing may later fall, or stop. By-products never return, one with a metal, Si or B but no C or H leaves no faster than its vapour pressure in that functional allows (where it isn't also a reactant, and the calculated solids and 100 Pa of O2 can make it up; RPBE's is often many powers of ten above the others', and can give false etching), and the face keeps its structure. In a cycle, residues stay on top and block the face, and a solid that their chemical potentials favour is only noted. The precursor was also run by itself, on the steps that all its cycles on this face share, and once more with its metal's carbides, nitrides, oxides and phosphides free to grow and one atomic layer of the film within reach. Any carbon of its own can also become graphite, with no barrier, in a third such run, and in no other. In those three its own O, and its N except on a nitride, are crowded as its other fragments are. No other solid has a surface of its own, so the model can miss the growth of an oxide that ends a real window. The cycles ended sooner only where they repeated exactly, or were very slow to integrate. Any others are marked as still changing if their deposit varied by over 5% plus 0.005 atoms a nm² in the last 30, unless they swing. A swing's mean can depend on the time steps. Bare foreign adatoms that are under 1e-20 a site name no solid, unless the face also holds islands of them, or bare carbon chains.", "crowding": "A fragment's binding weakens as in DFT's layers of it, or of one with the same two or more atoms other than H, and steeply beyond the densest, which a small cell can make too sharp for a large ligand. Any other, and NH3, is raised by the layer's spreading pressure times its van der Waals footprint, and if it's volatile by at most its binding. Any attraction in DFT's layers is left out, unless single atoms gather into islands. A gas with a calculated vapour pressure counts as volatile above 1e-4 Pa, a sharp switch that can itself start or stop the growth. Only this cycle's own layers lend their curves, so another cycle on this face may crowd the same fragment differently. A molecule that may lie on top of the layer takes almost no room, so one that evaporates slowly can pile up past a layer. A metal complex's saddle is raised as its reactants are, and any other by the mean of its two sides. There are no hydrogen bonds between unlike species, so NH3 and H2O are hindered too much. In 5678 of our rev-vdW-DF2 calculations of a fragment or a saddle in a layer of another, made after this rule was chosen, the mean rise was 0.52 eV, and 0.80 eV by this rule, whose mean error was 0.50 eV (77% of the rises' mean size). 40% of those layers were of O, CO, Cl or F, and 75% on pure metals. A full layer can jam, since a step's products need their whole size in it, which can give a false lack of growth. Growth can be very sensitive to those sizes: making one residue 7% smaller cut one cycle's a hundredfold, and giving fragments that differ only in H their own sizes, in place of one, moved some onsets by over 200 K, in several functionals alike. The model also assumes that H crowds only H, that bare metal atoms crowd only each other, that a co-reactant's own O, N, halogen, Si, B, Al or Zn species crowd only each other (but for O beside a halide or oxide precursor), and that all the rest crowd each other. In DFT's layers those groups do crowd each other. The assumption stands in for a real layer's defects and for reactions on top of it, so the groups' amounts can add up to more than a real face holds. One further run has a single group. Where a layer was calculated in two cells, and its lone fragment binds more strongly in the wider one than in the narrower, that gain is left out, as is any smaller repulsion."}, "checks_against_measurements": ["This model missed our pass mark against published processes (70% of each outcome right, and temperatures within 50 K, better than guessing their median and 75% in order). So did an earlier version, whose cases guided its changes. It ran at its own doses, on flat faces, and is fitted to no case, but wasn't built blind to any. Growth counted, self-limited or not, at any temperature that the paper tried, unless one foreign solid stayed favoured. The figures are rev-vdW-DF2's. Its new cases are too few for a pass. Of 6 processes that grew the metal, it grew it in 3, but all of those are just old cases with one more dose. In 6 that grew an oxide or a nitride, it grew no metal, but nothing else either. For 7 precursors, its temperatures of decomposition were a mean 219 K from the published ones (42% of the absolute temperature; +162 K with its sign), or 120 K (23%; +40 K) if their carbon can become graphite, against 85 K for guessing their median. Many of the published ones are only upper bounds, and one is disputed. On the old cases, which are no test of the changes, it grew the metal in 19 of the 24 that did (RPBE in 4, and rev-vdW-DF2 in 2 if every adsorbate crowds every other), and wrongly in 3 of the 11 that didn't. It was off by 78 K (16%; +58 K) in 18 lowest reported temperatures of growth, against 47 K for guessing, and by 267 K (50%; +255 K) in 8 of decomposition, or 126 K (24%; +37 K) with graphite, against 86 K. Temperatures outside 50 to 650 °C count as those ends, and without graphite 9 of the 15 precursors didn't decompose below 650 °C. Most of the processes that grew the metal burn the ligands of Ru, Rh or Ir, and none confirms the model's growth from a chloride, or of a silicide or an aluminide.", "The model also missed our pass mark on published processes for Co, Cu, Ni, Pt, W and four nitrides, with no silicide or aluminide among them. They were listed beforehand, but the model was then changed after runs on closely related cycles, and a few weren't calculated. In rev-vdW-DF2 it grew the metal in 13 of 15 that did (7 if every adsorbate crowds every other, and 4 in RPBE), though two of those were only a Cu precursor's own decomposition. The count stayed at 13 until more of nitrogen's steps were added, which made it 14, but that came after these results had been seen, so the gain is no test. It grew the metal in just 2 of 12 more that had been set aside as poorer tests. It grew a conducting nitride in 2 of 10 that did, and only from 450 °C. Of 28 that gave an oxide, another nitride or nothing, it wrongly grew the conductor in 11 (4 with that crowding), and nothing in 14. With O₂ or O₃ as the only co-reactant, all 12 processes of Co, Cu, Ni and W really gave oxides, but it gave the metal in 7. It was off by a mean 122 K (23% of the absolute temperature; +89 K with its sign) in 11 lowest reported temperatures of growth, most of all on the nitrides, against 79 K for guessing their median. In 11 temperatures of decomposition, many only bounds and none on Cu or Ni, it was off by 264 K (51%; +264 K), or 135 K (26%; +84 K) with graphite, against 66 K. Those figures count as 650 °C the 2 that didn't grow below that, and the 7 that didn't decompose (1 with graphite).", "Against the tabulated enthalpies of 26 whole reactions of 12 precursors (halides, carbonyls and RuO₄), for each molecule of precursor, the mean absolute error was 1.57 eV (47% of the mean size) in rev-vdW-DF2, 1.59 (47%) in r²SCAN+rVV10, 1.94 (57%) in optB88-vdW and 1.76 (52%) in RPBE. Every one was too far uphill in every method, so the methods' spread doesn't show this error. VASP repeated three of them in all but RPBE, and was a further 0.05 to 0.36 eV uphill (2% to 13% of the error). In rev-vdW-DF2, 93 differences between them of over 0.3 eV (5.1 on average) were 15% off, and 95% had the right sign. So rev-vdW-DF2 missed our pass mark (0.5 eV and 15%). For 3 that burn two precursors' ligands, the mean absolute error was 5.53 eV (8.9% of the mean size) in rev-vdW-DF2, 4.46 (7.1%) in r²SCAN+rVV10, 5.67 (9.1%) in optB88-vdW and 4.88 (7.8%) in RPBE. So rev-vdW-DF2 missed our pass mark (the same).", "Against 15 barriers of small molecules on Ru, Rh, Ir and NiAl, derived from measurements (three are those of functionals that match molecular beams, one of them RPBE), the mean absolute error was 0.41 eV (46% of the mean size) in rev-vdW-DF2, 0.50 (55%) in r²SCAN+rVV10, 0.35 (39%) in optB88-vdW and 0.16 (18%) in RPBE. On average rev-vdW-DF2 put the 7 from the gas 0.56 eV (77%) too low, the 5 splittings on the surface 0.29 eV (31%) too low and the 3 recombinations 0.28 eV (22%) too high. In rev-vdW-DF2, 29 differences between them of over 0.2 eV (0.87 on average) were 58% off, and 86% had the right sign. So rev-vdW-DF2 missed our pass mark (0.2 eV and 25%, with differences under 50% off and 85% right in sign). RPBE met it. Trends between faces are barely tested. No measured case had a halogen, a precursor or a large ligand, or was on Mo or a silicide.", "Against 9 binding energies of H, O and small molecules on Ru, Rh and Ir, derived from measurements, the mean absolute error was 0.33 eV (29% of the mean size) in rev-vdW-DF2, 0.49 (43%) in r²SCAN+rVV10, 0.33 (29%) in optB88-vdW and 0.29 (25%) in RPBE. In rev-vdW-DF2, all of them were too strong. RPBE's error is mostly that of NH₃ and two alkanes, which it binds too weakly or not at all. In rev-vdW-DF2, 7 differences between them of over 0.2 eV (0.61 on average) were 25% off, and 100% had the right sign. So rev-vdW-DF2 missed our pass mark (0.2 eV and 25%, with differences under 50% off and 85% right in sign). Trends between faces are barely tested. No measured case had a halogen, a precursor or a large ligand, or was on Mo or a compound."], "this_network": {"fragments": 101, "steps": {"with a saddle": 165, "with no saddle on their lowest proposed path": 4, "with an estimated top": 10}, "layers": 18}, "how_steps_are_given": "Each functional's list is the reaction energy and the barrier (electronic, in eV), and log10 of the rate constant per second at 200, 300 and 400 °C. All are for the bare face, and count from reactants that lie apart, so crowding changes them. A rate is the constant times each reactant's coverage, and a landing's is for one site at its dose's pressure. The bonds and the prefactor are rev-vdW-DF2's, and the prefactor goes with the electronic barrier at 300 °C. The lists of fastest steps rank only scissions, chosen transfers and desorption, and not additions or most other reverse steps, which may be faster.", "cycle": {"simulation": "rev-vdW-DF2's at 350 °C", "outcome": "self-limited growth, with solid MoO2 favoured", "its mean cycle's balance for each Mo atom, to two figures, without traces but with side reactions, which an endless supply of gas can make huge": "MoCp(CO)2(NO)(g) + 5.1 O2(g) → Mo(s) + 5.7 CO2(g) + 1.2 CO(g) + 2.5 H2(g) + 0.23 N2(g) + 0.55 NO(g)", "doubt": "For its gases to leave at 350 °C, the model's crowding has to weaken their binding: NO's by at least 1.6 eV. On a real face they may stay, or react in another way.", "route": "One closed route along that cycle's net flows, for one unit of Mo. Others run beside it, so its net reaction needn't be the balance.", "net": {"reaction": "MoCp(CO)2(NO)(g) + 6 O2(g) → Mo(s) + 7 CO2(g) + 5/2 H2(g) + NO(g)", "electronic energy, and free energy at 200, 300 and 400 °C with each gas at 1 bar, in eV": {"rev-vdW-DF2": [-22.78, -24.91, -25.29, -25.68], "r²SCAN+rVV10": [-22.52, -24.64, -25.02, -25.41], "optB88-vdW": [-22.84, -24.97, -25.35, -25.73], "RPBE": [-22.59, -24.72, -25.1, -25.49]}, "agreement": "The functionals agree on the sign at 300 °C, where they differ by up to 0.33 eV, or 1% of its mean size.", "by_other_methods": {"about": "Enthalpy at 298 K, partly from measurement. The gases and the solid's free atoms are in each method, in Gaussians, with rev-vdW-DF2's vibrations. The atoms condense by their elements' measured enthalpies of sublimation (CRC Handbook, 2000), and a compound forms from its elements in rev-vdW-DF2. It has no spin–orbit coupling, whose lowering of a heavy atom would put deposition further downhill. No rate or simulation uses it. Against the tabulated enthalpies of 12 reductions of gaseous halides and oxides by H₂, the mean absolute error was 0.46 eV (20% of the mean size) in ωB97M-V, 0.55 (23%) in ωB97M(2) and 0.35 (15%) in CCSD(T). So ωB97M-V missed our pass mark (0.5 eV and 15%). On the 26 reactions by which the slabs' methods were checked, the mean absolute error was 0.72 eV (21% of the mean size) in ωB97M-V, 0.85 (25%) in ωB97M(2) and 0.32 (9.4%) in CCSD(T). On the 3 that burn ligands, the mean absolute error was 1.68 eV (2.7% of the mean size) in ωB97M-V, 1.68 (2.7%) in ωB97M(2) and 0.32 (2.1%) in CCSD(T) (on the 1 that gave a value). No scored case had Rh or Ir.", "enthalpy_at_25_°C_eV": {"CCSD(T)": -25.16, "ωB97M-V": -25.46, "ωB97M(2)": -24.6}}}, "doses": [{"dose": "MoCp(CO)2(NO)", "sum": "MoCp(CO)2(NO)(g) → MoCpN(CO)2* + O*", "steps": [{"step": "MoCp(CO)2(NO)(g) → MoCp(CO)2(NO)*", "rev-vdW-DF2": [-6.14, 0.0, 3.7, 3.7, 3.6], "r²SCAN+rVV10": [-6.77, 0.0, 3.7, 3.7, 3.6], "optB88-vdW": [-5.96, 0.0, 3.7, 3.7, 3.6], "RPBE": [-3.51, 0.0, 3.7, 3.7, 3.6]}, {"step": "MoCp(CO)2(NO)* → MoCpN(CO)2* + O*, with no saddle by assumption", "note": "Many starts of MoCp(CO)2(NO)* fell apart as they relaxed on the learned potential PET-MAD, so the simulation lets it split and rejoin with no saddle, beside any path that has one. DFT didn't test that.", "reaction_energy_eV": {"rev-vdW-DF2": -3.84, "r²SCAN+rVV10": -4.08, "optB88-vdW": -3.86, "RPBE": -3.71}}]}, {"dose": "O2", "sum": "MoCpN(CO)2* + 6 O2(g) + O* → Mo(s) + 7 CO2(g) + 5/2 H2(g) + NO(g)", "steps": [{"step": "O2(g) → O2*", "times": "6", "rev-vdW-DF2": [-1.65, 0.0, 5.2, 5.1, 5.1], "r²SCAN+rVV10": [-1.42, 0.0, 5.2, 5.1, 5.1], "optB88-vdW": [-1.7, 0.0, 5.2, 5.1, 5.1], "RPBE": [-1.24, 0.0, 5.2, 5.1, 5.1]}, {"step": "O2* → 2 O*, with no saddle by assumption", "times": "6", "note": "Many starts of O2* fell apart as they relaxed on the learned potential PET-MAD, so the simulation lets it split and rejoin with no saddle, beside any path that has one. DFT didn't test that.", "reaction_energy_eV": {"rev-vdW-DF2": -6.85, "r²SCAN+rVV10": -7.38, "optB88-vdW": -6.89, "RPBE": -6.29}}, {"step": "MoCpN(CO)2* + O* → MoCp(CO)2(NO)*, with no saddle by assumption", "note": "Many starts of MoCp(CO)2(NO)* fell apart as they relaxed on the learned potential PET-MAD, so the simulation lets it split and rejoin with no saddle, beside any path that has one. DFT didn't test that.", "reaction_energy_eV": {"rev-vdW-DF2": 3.84, "r²SCAN+rVV10": 4.08, "optB88-vdW": 3.86, "RPBE": 3.71}}, {"step": "MoCp(CO)2(NO)* → MoCp(CO)(NO)* + CO*", "rev-vdW-DF2": [-0.04, 0.55, 7.5, 8.5, 9.2], "r²SCAN+rVV10": [-0.13, 0.54, 7.6, 8.6, 9.3], "optB88-vdW": [-0.08, 0.53, 7.6, 8.6, 9.3], "RPBE": [-0.17, 0.59, 7.0, 8.1, 8.9], "bonds_at_the_saddle": "Mo–C 2.58 Å", "log10_prefactor": 13.3}, {"step": "MoCp(CO)(NO)* → MoCp(NO)* + CO*", "rev-vdW-DF2": [0.85, 0.92, 3.4, 5.2, 6.4], "r²SCAN+rVV10": [0.84, 1.02, 2.4, 4.3, 5.7], "optB88-vdW": [0.83, 0.86, 4.1, 5.8, 6.9], "RPBE": [0.71, 0.71, 5.9, 7.2, 8.1], "bonds_at_the_saddle": "Mo–C 2.98 Å", "log10_prefactor": 13.3}, {"step": "MoCp(NO)* → Mo(Cp)* + NO*", "note": "Its top isn't a converged saddle, but is held where a learned potential's was.", "rev-vdW-DF2": [0.16, 1.0, 2.6, 4.5, 5.8], "r²SCAN+rVV10": [0.19, 1.05, 2.0, 4.0, 5.4], "optB88-vdW": [0.25, 0.92, 3.4, 5.1, 6.4], "RPBE": [0.58, 0.86, 4.1, 5.7, 6.9], "log10_prefactor": 13.2}, {"step": "Mo(Cp)* → Mo* + (Cp)*", "rev-vdW-DF2": [-0.03, 0.15, 11.0, 11.3, 11.5], "r²SCAN+rVV10": [-0.05, 0.18, 10.7, 11.1, 11.3], "optB88-vdW": [-0.07, 0.11, 11.4, 11.7, 11.9], "RPBE": [-0.12, 0.11, 11.4, 11.6, 11.8], "bonds_at_the_saddle": "Mo–C 3.27 Å", "log10_prefactor": 12.6}, {"step": "(Cp)* → CHCHCHCHCH*", "rev-vdW-DF2": [-0.53, 0.63, 6.7, 7.8, 8.6], "r²SCAN+rVV10": [-0.61, 0.65, 6.6, 7.7, 8.5], "optB88-vdW": [-0.52, 0.66, 6.4, 7.6, 8.4], "RPBE": [-0.46, 0.69, 6.2, 7.4, 8.2], "bonds_at_the_saddle": "C–C 2.00 Å", "log10_prefactor": 13.4}, {"step": "CHCHCHCHCH* → CHCHCCHCH* + H*", "rev-vdW-DF2": [-0.44, 0.43, 10.5, 11.0, 11.4], "r²SCAN+rVV10": [-0.53, 0.4, 10.7, 11.2, 11.6], "optB88-vdW": [-0.42, 0.48, 9.9, 10.5, 11.0], "RPBE": [-0.38, 0.49, 9.8, 10.5, 10.9], "bonds_at_the_saddle": "C–H 1.54 Å", "log10_prefactor": 14.8}, {"step": "CHCHCCHCH* → CHCHCCH* + CH*", "rev-vdW-DF2": [-0.7, 0.56, 7.8, 8.7, 9.4], "r²SCAN+rVV10": [-0.83, 0.51, 8.3, 9.2, 9.8], "optB88-vdW": [-0.64, 0.67, 6.5, 7.7, 8.6], "RPBE": [-0.72, 0.61, 7.2, 8.2, 9.0], "bonds_at_the_saddle": "C–C 1.90 Å", "log10_prefactor": 13.6}, {"step": "CHCHCCH* → C2H2* + CHC*", "rev-vdW-DF2": [-0.95, 0.41, 8.9, 9.6, 10.1], "r²SCAN+rVV10": [-1.09, 0.4, 9.0, 9.7, 10.2], "optB88-vdW": [-0.95, 0.46, 8.4, 9.2, 9.8], "RPBE": [-0.97, 0.46, 8.4, 9.2, 9.8], "bonds_at_the_saddle": "C–C 1.85 Å", "log10_prefactor": 13.2}, {"step": "C2H2* → CHC* + H*", "rev-vdW-DF2": [-0.03, 1.07, 3.5, 5.3, 6.5], "r²SCAN+rVV10": [-0.08, 1.12, 3.0, 4.8, 6.1], "optB88-vdW": [-0.01, 1.1, 3.2, 5.0, 6.3], "RPBE": [0.01, 1.12, 3.0, 4.9, 6.2], "bonds_at_the_saddle": "C–H 1.69 Å", "log10_prefactor": 14.7}, {"step": "CHC* → C2* + H*", "times": "2", "rev-vdW-DF2": [-0.15, 1.0, 3.8, 5.5, 6.6], "r²SCAN+rVV10": [-0.21, 1.02, 3.6, 5.3, 6.5], "optB88-vdW": [-0.14, 1.05, 3.3, 5.1, 6.3], "RPBE": [-0.1, 1.05, 3.3, 5.0, 6.3], "bonds_at_the_saddle": "C–H 1.39 Å", "log10_prefactor": 14.3}, {"step": "C2* + O* → CCO*", "times": "2", "rev-vdW-DF2": [2.17, 2.7, -15.2, -10.2, -6.7], "r²SCAN+rVV10": [2.36, 2.87, -17.0, -11.7, -8.0], "optB88-vdW": [2.22, 2.74, -15.7, -10.6, -7.0], "RPBE": [1.98, 2.7, -15.2, -10.2, -6.7], "bonds_at_the_saddle": "C–O 1.58 Å", "log10_prefactor": 13.5}, {"step": "CCO* → CO* + C*", "times": "2", "rev-vdW-DF2": [-0.3, 0.84, 4.9, 6.4, 7.5], "r²SCAN+rVV10": [-0.37, 0.89, 4.4, 6.1, 7.2], "optB88-vdW": [-0.3, 0.79, 5.4, 6.9, 7.9], "RPBE": [-0.23, 0.64, 7.0, 8.2, 9.1], "bonds_at_the_saddle": "C–C 1.78 Å", "log10_prefactor": 13.9}, {"step": "NO* → NO(g)", "rev-vdW-DF2": [3.82, 3.82, -23.5, -16.5, -11.5], "r²SCAN+rVV10": [3.96, 3.96, -24.9, -17.7, -12.6], "optB88-vdW": [3.8, 3.8, -23.2, -16.2, -11.4], "RPBE": [2.97, 2.97, -14.3, -8.9, -5.1], "log10_prefactor": 17.2}, {"step": "CH* + O* → HCO*", "rev-vdW-DF2": [1.84, 2.14, -9.7, -5.7, -2.9], "r²SCAN+rVV10": [2.01, 2.3, -11.4, -7.1, -4.1], "optB88-vdW": [1.86, 2.13, -9.7, -5.7, -2.9], "RPBE": [1.83, 2.15, -9.9, -5.8, -3.0], "bonds_at_the_saddle": "C–O 1.76 Å", "log10_prefactor": 13.1}, {"step": "HCO* → CO* + H*", "rev-vdW-DF2": [-0.12, 0.67, 7.5, 8.6, 9.4], "r²SCAN+rVV10": [-0.16, 0.69, 7.3, 8.4, 9.2], "optB88-vdW": [-0.1, 0.7, 7.2, 8.3, 9.2], "RPBE": [-0.27, 0.53, 9.0, 9.8, 10.4], "bonds_at_the_saddle": "C–H 1.42 Å", "log10_prefactor": 14.5}, {"step": "C* + O* → CO*", "times": "2", "rev-vdW-DF2": [1.73, 2.56, -13.8, -9.0, -5.7], "r²SCAN+rVV10": [1.88, 2.79, -16.1, -11.0, -7.4], "optB88-vdW": [1.71, 2.54, -13.5, -8.8, -5.5], "RPBE": [1.4, 2.42, -12.3, -7.8, -4.7], "bonds_at_the_saddle": "C–O 1.88 Å", "log10_prefactor": 13.5}, {"step": "CO* + O* → CO2*", "times": "7", "rev-vdW-DF2": [1.47, 1.74, -5.9, -2.7, -0.4], "r²SCAN+rVV10": [1.56, 1.86, -7.2, -3.8, -1.3], "optB88-vdW": [1.51, 1.76, -6.1, -2.8, -0.5], "RPBE": [1.58, 1.77, -6.2, -2.9, -0.6], "bonds_at_the_saddle": "C–O 1.66 Å", "log10_prefactor": 12.6}, {"step": "CO2* → CO2(g)", "times": "7", "rev-vdW-DF2": [1.55, 1.55, 0.1, 3.0, 5.0], "r²SCAN+rVV10": [1.77, 1.77, -2.2, 1.0, 3.3], "optB88-vdW": [1.54, 1.54, 0.2, 3.1, 5.1], "RPBE": [0.58, 0.58, 10.5, 11.6, 12.3], "log10_prefactor": 16.7}, {"step": "2 H* → H2*, with no saddle by assumption", "times": "5/2", "note": "Many starts of H2* fell apart as they relaxed on the learned potential PET-MAD, so the simulation lets it split and rejoin with no saddle, beside any path that has one. DFT didn't test that.", "reaction_energy_eV": {"rev-vdW-DF2": 1.01, "r²SCAN+rVV10": 1.13, "optB88-vdW": 0.99, "RPBE": 0.95}}, {"step": "H2* → H2(g)", "times": "5/2", "rev-vdW-DF2": [0.4, 0.4, 10.5, 11.1, 11.6], "r²SCAN+rVV10": [0.49, 0.49, 9.5, 10.3, 10.9], "optB88-vdW": [0.35, 0.35, 11.0, 11.6, 11.9], "RPBE": [0.21, 0.21, 12.6, 12.8, 13.0], "log10_prefactor": 14.7}, {"step": "Mo* → Mo(s)", "reaction_energy_eV": {"rev-vdW-DF2": -1.12, "r²SCAN+rVV10": -1.18, "optB88-vdW": -1.03, "RPBE": -0.99}}]}]}, "competing_reactions": {"fastest_steps_of_each_reactant_and_ligand": {"MoCp(CO)2(NO)*": [{"step": "MoCp(CO)2(NO)* → MoCpN(CO)2* + O*, with no saddle by assumption", "values": "as above"}, {"step": "MoCp(CO)2(NO)* → MoCp(CO)(NO)* + CO*", "values": "as above"}, {"step": "MoCp(CO)2(NO)* → MoCp(CO)2* + NO*", "rev-vdW-DF2": [-0.37, 0.52, 7.4, 8.3, 9.0], "r²SCAN+rVV10": [-0.49, 0.51, 7.4, 8.4, 9.0], "optB88-vdW": [-0.37, 0.53, 7.2, 8.2, 8.9], "RPBE": [-0.38, 0.55, 7.0, 8.0, 8.7], "bonds_at_the_saddle": "Mo–O 2.92 Å", "log10_prefactor": 12.8}, {"step": "MoCp(CO)2(NO)* → MoCp(CO)2(NO)(g)", "rev-vdW-DF2": [6.14, 6.14, -44.8, -33.3, -25.3], "r²SCAN+rVV10": [6.77, 6.77, -51.5, -38.9, -30.0], "optB88-vdW": [5.96, 5.96, -42.8, -31.7, -23.9], "RPBE": [3.51, 3.51, -16.7, -10.2, -5.6], "log10_prefactor": 20.7}], "O2*": [{"step": "O2* → 2 O*", "rev-vdW-DF2": [-6.85, 0.08, 11.6, 11.7, 11.8], "r²SCAN+rVV10": [-7.38, 0.05, 11.9, 12.0, 12.1], "optB88-vdW": [-6.89, 0.08, 11.6, 11.8, 11.9], "RPBE": [-6.29, 0.14, 11.0, 11.2, 11.4], "bonds_at_the_saddle": "O–O 1.30 Å", "log10_prefactor": 12.4}, {"step": "O2* → O2(g)", "rev-vdW-DF2": [1.65, 1.65, -1.2, 1.7, 3.7], "r²SCAN+rVV10": [1.42, 1.42, 1.2, 3.7, 5.4], "optB88-vdW": [1.7, 1.7, -1.8, 1.2, 3.3], "RPBE": [1.24, 1.24, 3.1, 5.3, 6.8], "log10_prefactor": 16.2}], "(Cp)*": [{"step": "(Cp)* → CHCHCHCHCH*", "values": "as above"}, {"step": "(Cp)* → cyclo[CCHCHCHCH]* + H*", "rev-vdW-DF2": [-0.31, 0.75, 6.2, 7.3, 8.2], "r²SCAN+rVV10": [-0.41, 0.75, 6.2, 7.4, 8.2], "optB88-vdW": [-0.29, 0.8, 5.7, 6.9, 7.8], "RPBE": [-0.27, 0.78, 5.9, 7.1, 8.0], "bonds_at_the_saddle": "C–H 1.51 Å", "log10_prefactor": 14.0}, {"step": "(Cp)* + O* → cyclo[CCHCHCHCH]* + OH*", "rev-vdW-DF2": [0.81, 1.51, -2.2, 0.4, 2.3], "r²SCAN+rVV10": [0.76, 1.51, -2.2, 0.4, 2.3], "optB88-vdW": [0.82, 1.55, -2.6, 0.1, 2.0], "RPBE": [0.83, 1.5, -2.1, 0.5, 2.4], "bonds_at_the_saddle": "C–H 1.58 Å, H–O 1.16 Å", "log10_prefactor": 13.7}], "CO*": [{"step": "CO* → C* + O*", "rev-vdW-DF2": [-1.73, 0.83, 3.9, 5.4, 6.4], "r²SCAN+rVV10": [-1.88, 0.9, 3.1, 4.7, 5.8], "optB88-vdW": [-1.71, 0.82, 4.0, 5.4, 6.4], "RPBE": [-1.4, 1.03, 1.8, 3.6, 4.9], "bonds_at_the_saddle": "C–O 1.88 Å", "log10_prefactor": 12.7}, {"step": "CO* → CO(g)", "rev-vdW-DF2": [1.97, 1.97, -4.7, -1.1, 1.4], "r²SCAN+rVV10": [2.17, 2.17, -6.7, -2.8, -0.1], "optB88-vdW": [1.91, 1.91, -4.0, -0.5, 1.8], "RPBE": [1.45, 1.45, 0.9, 3.5, 5.3], "log10_prefactor": 16.2}], "NO*": [{"step": "NO* → N* + O*", "note": "Its lowest proposed path had no saddle. Any further barrier is the height of a pose on that path over the lowest one.", "rev-vdW-DF2": [-3.16, 0.0, 13.0, 13.1, 13.1], "r²SCAN+rVV10": [-3.37, 0.0, 13.0, 13.1, 13.1], "optB88-vdW": [-3.22, 0.0, 13.0, 13.1, 13.1], "RPBE": [-3.12, 0.0, 13.0, 13.1, 13.1], "log10_prefactor": 13.1}, {"step": "NO* → NO(g)", "values": "as above"}]}, "the_precursor_alone": {"about": "One dose and purge of the precursor on the clean face at 400 °C, in rev-vdW-DF2's simulation.", "gases_given_off_less_taken_up_per_nm2": {"MoCp(CO)2(NO)(g)": -2.1, "CO(g)": 1.9, "H2(g)": 0.34, "N2(g)": 0.014, "HCN(g)": 0.0063}, "left_on_each_nm2": {"O*": 2.4, "MoCpN(CO)*": 1.9, "C2*": 0.4, "C*": 0.21, "N*": 0.11}, "one_of_its_routes": "MoCp(CO)2(NO)(g) → MoCpN(CO)* + CO(g) + O*", "steps": [{"step": "MoCp(CO)2(NO)(g) → MoCp(CO)2(NO)*", "values": "as above"}, {"step": "MoCp(CO)2(NO)* → MoCpN(CO)2* + O*, with no saddle by assumption", "values": "as above"}, {"step": "MoCpN(CO)2* → MoCpN(CO)* + CO*", "rev-vdW-DF2": [0.58, 1.05, 2.3, 4.2, 5.6], "r²SCAN+rVV10": [0.51, 1.08, 2.0, 4.0, 5.4], "optB88-vdW": [0.52, 1.01, 2.7, 4.6, 5.9], "RPBE": [0.33, 0.98, 3.0, 4.9, 6.1], "bonds_at_the_saddle": "Mo–C 2.70 Å", "log10_prefactor": 13.5}, {"step": "CO* → CO(g)", "values": "as above"}]}, "by_thermodynamics": {"about": "Each reactant's most favourable overall reaction by itself or with the film, whatever its rate, among the calculated solids and this network's gases, by rev-vdW-DF2's free energy at 300 °C.", "MoCp(CO)2(NO)": {"reaction": "33/2 Mo(s) + MoCp(CO)2(NO)(g) → 7 Mo2C(s) + Mo2N(s) + 3/2 MoO2(s) + 5/2 H2(g)", "electronic energy, and free energy at 200, 300 and 400 °C with each gas at 1 bar, in eV": {"rev-vdW-DF2": [-10.91, -11.78, -11.79, -11.84], "r²SCAN+rVV10": [-10.81, -11.68, -11.7, -11.74], "optB88-vdW": [-10.86, -11.73, -11.75, -11.79], "RPBE": [-6.62, -7.49, -7.5, -7.54]}, "agreement": "The functionals agree on the sign at 300 °C, where they differ by up to 4.29 eV, or 40% of its mean size."}, "O2": {"reaction": "Mo(s) + O2(g) → MoO2(s)", "electronic energy, and free energy at 200, 300 and 400 °C with each gas at 1 bar, in eV": {"rev-vdW-DF2": [-6.27, -5.32, -5.13, -4.94], "r²SCAN+rVV10": [-6.48, -5.53, -5.34, -5.15], "optB88-vdW": [-6.56, -5.61, -5.42, -5.23], "RPBE": [-5.19, -4.23, -4.04, -3.86]}, "agreement": "The functionals agree on the sign at 300 °C, where they differ by up to 1.38 eV, or 28% of its mean size."}}, "decomposition_in_the_gas": {"method": "Single points in Gaussian bases in our DFT code, on PBE0-D3(BJ) structures, for the single steps that a search with the learned potential OrbMol-v2 found likeliest. Saddles have transition-state theory's rates, and bonds that break without one a ceiling, from rejoining at every collision. The rates are for 10 Pa of the vapour in 100 Pa of N2, and are forward ones alone, so less is lost where the products rejoin. Surfaces, chains and routes of several steps aren't counted, and can be far faster. Against 5 measured rates of silanes' and aluminium alkyls' eliminations at high pressure, the rates were off by a mean factor of 18.1 in ωB97M-V, 19.8 in PBE0-D3(BJ) and 86.0 in r²SCAN-D4. As free-energy barriers, in ωB97M-V, 8 differences between them of over 0.2 eV (0.68 on average) were 29% off, and 100% had the right sign. So ωB97M-V missed our pass mark (tenfold, with differences under 50% off and 85% right in sign). No transition metal's rate was checked, nor the slowing at low pressure. These rates aren't in the simulation.", "MoCp(CO)2(NO)": {"fastest_at_400_°C": "MoCp(CO)2(NO) → MoCp(CO)(NO) + CO", "log10 of a ceiling on the calculated channels' forward rate per second at 200, 300 and 400 °C": {"ωB97M-V": [-3.8, 0.0, 2.7], "PBE0-D3(BJ)": [-7.1, -2.7, 0.4], "r²SCAN-D4": [-8.1, -3.5, -0.3], "ωB97M(2)": [-5.1, -1.0, 1.8], "CCSD(T)": [-4.5, -0.5, 2.2]}}, "O2": {"fastest_at_400_°C": "O2 → 2 O", "log10 of a ceiling on the calculated channels' forward rate per second at 200, 300 and 400 °C": {"ωB97M-V": [-48.3, -38.7, -32.0], "PBE0-D3(BJ)": [-49.1, -39.4, -32.5], "r²SCAN-D4": [-51.4, -41.2, -34.1], "ωB97M(2)": [-47.9, -38.4, -31.7], "CCSD(T)": [-45.8, -36.6, -30.2]}}}}, "simulated_growth": {"about": "Simulated every 25 °C. Growth is the metal's atoms a nm² in the last cycle, and counts from 0.15. It's unlimited, as in chemical vapour deposition, if it's over 30 or if a dose of the precursor by itself still deposits over a quarter as much after 200 to 1,900 s of it, on the shared steps, which lack any traps or routes that this cycle's add. That deposit may then still be changing, by tenfold or more. What one reactant deposits otherwise is named at about that share, and etching is a net loss of the metal. Such rates assume an endless supply of gas. Self-limited growth needn't be saturated, since the cycle may clear the residues that stop a reactant by itself. A window is where growth is self-limited, the metal's share of the deposit is within 9 at.% of the film's, the precursor doesn't go on depositing with its residues, and no foreign solid is named. One is named only if it's favoured at the end of every dose (in unlimited growth, of the precursor's), among the elements and the incomplete set of compounds, nearly all binary, that were calculated. The face also has to hold over one atom a nm² of each of its foreign elements, even if only in whole ligands, so a solid may be favoured within a window too. Of several, the one that gains most for each of its atoms is named, though another may be more stable. Where the cycles swing, and no solid passes that test in all of them, one that passes it in over half of them is named. Wherever growth passed those tests as self-limited, up to five cycles were also run with the precursor's dose 100 times as long, and likewise with that of any co-reactant with Al or Zn. The precursor's part of a deposit is its metal, and that co-reactant's is all the rest. Unless that part was then under 4.5 atoms a nm², or under 7.5 times the usual growth, whole runs followed with the dose 10 and 100 times as long, and one that swings gives its mean. A rise from one length to the next is steep if each usual dose's length adds over 0.15 atoms a nm², and over a quarter of the usual growth. Growth doesn't count as self-limited where that part passes 45 atoms a nm² (80 for the precursor on a metal, with a co-reactant of Si or B, or with one of Al or Zn where the precursor alone deposits under 0.15) with or after a steep rise, even if it then levels off. Where the hundredfold dose gave under 45, but over 13.5 and over 22.5 times the usual growth, a dose 1,000 times as long was run too, which counts only if its own rise is steep. All those runs start from the clean face, which a longer dose can poison sooner, so a rise can be missed. The amounts are given up to 400 °C, and not for the further runs. All four functionals put every checked deposition from a halide, a carbonyl or RuO4 too far uphill, by about half of its enthalpy's mean size, so a lack of growth, or etching, may be false even where they agree.", "doubt": "With O2 or O3 alone, all 12 checked published processes of Co, Cu, Ni and W gave oxides, which can't grow in these cycles, so the growth of metallic Mo is probably false. The precursor's carbon has no sink in the model's main runs, so any that stays shuts the face, and limits the growth by assumption. A lack of deposition by the precursor alone, or a window's upper end, is therefore no sign that it's stable. In the other limit, if its carbon can also become graphite with no barrier, which may be too easy, the precursor alone first goes on depositing at 575 °C in rev-vdW-DF2. Only bare C atoms and chains become graphite, so any other fragments can jam the face, and delay that by over 100 K. At 275 to 300, 350 and 400 °C in rev-vdW-DF2; 375 to 400 °C in r²SCAN+rVV10; 275 and 325 to 350 °C in optB88-vdW; 325 and 375 °C in RPBE the cycles don't settle, but swing, and their mean is given. Such swings need the model's uniform layer, and may not be real. Near or below the simulated amounts of O*, DFT's layers rebuild the face or react, so their saturation is unsure, and a real face may go on reacting.", "rev-vdW-DF2": {"outcomes": {"50 to 250 °C": "no growth of Mo, with solid MoO2 favoured", "275 to 425 °C": "self-limited growth, with solid MoO2 favoured", "450 to 650 °C": "self-limited growth"}, "°C": [100, 150, 200, 250, 300, 350, 400], "Mo in a cycle": [0, 0, 0, 0.061, 1.5, 1.5, 2.2], "Mo from the precursor alone, with no sink for its carbon": [0, 0, 0, 0, 0, 0, 0], "Mo from the precursor alone, if its residues can form solids, and its carbon graphite, with no barrier": [0, 0, 0, 0, 0, 0, 0], "still_changing_in_the_last_cycle": "250 °C", "where_the_layer_swings_from_cycle_to_cycle_so_that_the_last_ones'_mean_is_given": "275 to 300, 350 and 400 °C", "C left in broken ligands by its first dose": [0, 0, 0, 0, 0.03, 0.19, 1.0], "at_250_°C_where_the_cycles_give_no_growth": {"left_on_each_nm2": {"O*": 16, "MoO(Cp)*": 2.0, "N*": 1.4}, "most_limiting_step": "The face is still slowly filling with N, of which the doses remove less than they bring."}}, "r²SCAN+rVV10": {"outcomes": {"50 to 275 °C": "no growth of Mo, with solid MoO2 favoured", "300 to 500 °C": "self-limited growth, with solid MoO2 favoured", "525 to 650 °C": "self-limited growth"}, "°C": [100, 150, 200, 250, 300, 350, 400], "Mo in a cycle": [0, 0, 0, 0.025, 0.16, 0.57, 1.3], "Mo from the precursor alone, with no sink for its carbon": [0, 0, 0, 0, 0, 0, 0], "Mo from the precursor alone, if its residues can form solids, and its carbon graphite, with no barrier": [0, 0, 0, 0, 0, 0, 0], "still_changing_in_the_last_cycle": "300 to 325 °C", "where_the_layer_swings_from_cycle_to_cycle_so_that_the_last_ones'_mean_is_given": "375 to 400 °C", "C left in broken ligands by its first dose": [0, 0, 0, 0, 0.0051, 0.04, 0.24], "at_275_°C_where_the_cycles_give_no_growth": {"left_on_each_nm2": {"O*": 16, "N*": 2.8, "MoCpN(CO)2*": 1.2, "MoCpN(CO)*": 0.46}, "most_limiting_step": "MoCp(CO)2(NO)* → MoCp(CO)(NO)* + CO*, in the dose and purge of O2. Its barrier on the bare face is 0.54 eV. Made ten times faster both ways, it raises the growth a few cycles later from 0.061 to 0.2, the most of 32 tried that pile up no residue. Over the last 20 of 200 more cycles the mean growth is 0.15 with that haste, and 0.051 without."}}, "optB88-vdW": {"outcomes": {"50 to 250 °C": "no growth of Mo, with solid MoO2 favoured", "275 to 450 °C": "self-limited growth, with solid MoO2 favoured", "475 to 650 °C": "self-limited growth"}, "°C": [100, 150, 200, 250, 300, 350, 400], "Mo in a cycle": [0, 0, 0, 0.0085, 0.33, 1.5, 1.9], "Mo from the precursor alone, with no sink for its carbon": [0, 0, 0, 0, 0, 0, 0], "Mo from the precursor alone, if its residues can form solids, and its carbon graphite, with no barrier": [0, 0, 0, 0, 0, 0, 0], "where_the_layer_swings_from_cycle_to_cycle_so_that_the_last_ones'_mean_is_given": "275, 325 to 350 and 450 °C", "C left in broken ligands by its first dose": [0, 0, 0, 0, 0.039, 0.21, 0.89], "at_250_°C_where_the_cycles_give_no_growth": {"left_on_each_nm2": {"O*": 16, "MoO(Cp)*": 2.3, "N*": 0.26, "MoCpN(CO)*": 0.053}, "most_limiting_step": "Mo(Cp)* → Mo* + (Cp)*, in the dose and purge of MoCp(CO)2(NO). Its barrier on the bare face is 0.11 eV. Made ten times faster both ways, it raises the growth a few cycles later from 0.0085 to 0.05, the most of 25 tried that pile up no residue. Over the last 20 of 200 more cycles the mean growth is 0.044 with that haste, and 0.0075 without. It makes a bare adatom, which real growth may not need."}}, "RPBE": {"outcomes": {"50 to 275 °C": "no growth of Mo, with solid Mo4O11 favoured", "300 to 450 °C": "self-limited growth, with solid Mo4O11 favoured", "475 to 650 °C": "self-limited growth"}, "°C": [100, 150, 200, 250, 300, 350, 400], "Mo in a cycle": [0, 0, 0, 0, 0.17, 0.25, 0.76], "Mo from the precursor alone, with no sink for its carbon": [0, 0, 0, 0, 0, 0, 0], "Mo from the precursor alone, if its residues can form solids, and its carbon graphite, with no barrier": [0, 0, 0, 0, 0, 0, 0], "earlier_cycles_that_did_grow_where_the_last_doesn't,_if_ten_or_more": {"275 °C": 14}, "where_the_layer_swings_from_cycle_to_cycle_so_that_the_last_ones'_mean_is_given": "325 and 375 °C", "C left in broken ligands by its first dose": [0, 0, 0, 0.0097, 0.096, 0.54, 2.1], "at_275_°C_where_the_cycles_give_no_growth": {"left_on_each_nm2": {"O*": 14, "N*": 6.3, "MoCpN(CO)*": 0.56}, "most_limiting_step": "The face is still slowly filling with C and O, of which the doses remove less than they bring."}}, "rev-vdW-DF2, if every adsorbate crowds every other": {"50 to 650 °C": "no growth of Mo, with solid MoO2 favoured"}}, "one_simulated_cycle": {"about": "The mean of the last 40 of the 100 cycles, which swing, of rev-vdW-DF2's simulation at 350 °C, on each nm². Only the largest amounts are given.", "doses": [{"dose": "MoCp(CO)2(NO)", "gases_given_off_less_taken_up": {"MoCp(CO)2(NO)(g)": -1.6, "CO(g)": 1.4, "CO2(g)": 0.9, "H2(g)": 0.4, "NO(g)": 0.39, "N2(g)": 0.33, "CpH(g)": 0.021}, "left_after_its_purge": {"O*": 15, "N*": 2.5, "C2*": 1.1, "MoCpN(CO)2*": 0.84, "MoCpN(CO)*": 0.69, "C*": 0.21}}, {"dose": "O2", "gases_given_off_less_taken_up": {"CO2(g)": 7.5, "O2(g)": -7.5, "H2(g)": 3.2, "NO(g)": 0.42, "CO(g)": 0.33, "MoCp(CO)2(NO)(g)": 0.17}, "left_after_its_purge": {"O*": 15, "N*": 2.8, "C2*": 1.3, "NO*": 0.61, "C*": 0.54, "MoO(Cp)*": 0.073}}]}, "simulated_window_up_to_400_°C": {"rev-vdW-DF2": "none", "r²SCAN+rVV10": "none", "optB88-vdW": "none", "RPBE": "none", "agreement": "No functional has one.", "rev-vdW-DF2, if every adsorbate crowds every other": "none", "self-limited growth, without the window's other conditions": {"rev-vdW-DF2": "275 to 400 °C", "r²SCAN+rVV10": "300 to 400 °C", "optB88-vdW": "275 to 400 °C", "RPBE": "300 to 400 °C"}}}